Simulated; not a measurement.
{"formula": "Ag3In2Sn", "space_group": "Cmcm", "property": "orbital make-up of the electronic states", "method": {"name": "r²SCAN, with Löwdin's projections of the states", "program": "our DFT code", "known_error": "In our tests on 61 crystals, our DFT code and VASP agreed within 0.05 eV on a centre and 1 point on a share nine times in ten, but another choice of orbitals often changes a share by 10 to 60% of itself, and typically moves a centre by 0.1 eV, or by 0.3 for an early metal's d and 0.7 for a metal's p."}, "notes": ["Our DFT code projects the states on free atoms' orbitals, made orthogonal by Löwdin's method, and our own script averages over energy, so counts and shares are approximate.", "A shell's centre is the mean energy of the middle 80% of its filled states, over all its element's atoms, and its marks are the means around their 10% and 90% points. Its count includes its share of the bonds, so a formally empty shell has one too.", "Energies are from the Fermi level, and states are counted down to −12 eV, or −17 for In 5s, In 5p, Sn 5s and Sn 5p. A shell may have gaps between its marks, so its centre is a mean and needn't be a level. Weight in a distant band can pull a mark far out, and the centre too.", "Densities of states are of both spins, and are converged to about 5%, except beside narrow peaks and in dips. Those at the Fermi level are averaged over about 0.1 eV, so beside a steep edge they take in its tail.", "The rest of the states lies in shells that aren't named, such as most elements' outer s, or in no orbital, as between the atoms. Most metals' empty p shells aren't projected on, so their neighbours' counts and shares take in part of that weight.", "These states are calculated without spin–orbit coupling, which would split In 5p and Sn 5p.", "The remaining notes are on the crystal's structure and ground state.", "r²SCAN puts grey tin, the reference for Sn, about 0.1 eV per atom too far below white tin, the metal (against the real difference in Mehl et al., arXiv:2010.07168). So a metal's formation energy can be about 0.1 eV too high for each Sn atom, as our fit to measured intermetallics also finds, with a wide scatter. That changes its energy above the hull only where elemental Sn is a competing phase."], "values": {"filled_shells": {"Ag 4d": {"electrons_per_atom": 9.8, "centre_eV": -5.18, "lower_mark_eV": -6.2, "upper_mark_eV": -4.2}, "In 5s": {"electrons_per_atom": 1.4, "centre_eV": -5.25, "lower_mark_eV": -8.1, "upper_mark_eV": -1.2}, "In 5p": {"electrons_per_atom": 2.1, "centre_eV": -3.13, "lower_mark_eV": -7.4, "upper_mark_eV": -0.4}, "Sn 5s": {"electrons_per_atom": 1.6, "centre_eV": -7.03, "lower_mark_eV": -9.2, "upper_mark_eV": -1.9}, "Sn 5p": {"electrons_per_atom": 2.7, "centre_eV": -3.02, "lower_mark_eV": -6.6, "upper_mark_eV": -0.5}}, "states_at_the_fermi_level_per_eV_per_atom": 0.37, "mean_states_per_eV_per_atom_in_ranges_from_the_fermi_level": {"−1.5 to 0 eV": 0.38, "−0.3 to 0 eV": 0.41, "0 to 0.3 eV": 0.3, "0 to 1.5 eV": 0.32}, "shares_at_the_fermi_level_percent": {"In 5p": 43, "Sn 5p": 23, "In 5s": 11, "Ag 4d": 8, "Sn 5s": 4, "the rest": 11}, "states_at_the_fermi_level_per_eV_per_atom_of_its_element": {"Ag 4d": 0.056, "In 5s": 0.12, "In 5p": 0.48, "Sn 5s": 0.087, "Sn 5p": 0.53}}, "structure": {"cell": {"a": 10.792, "b": 8.643, "c": 5.646}, "sites": [["Ag", "4a", 0, 0, 0], ["Ag", "8e", 0.3303, 0, 0], ["In", "8g", 0.1658, 0.2121, 0.25], ["Sn", "4c", 0, 0.7083, 0.25]], "relaxed_in": "r²SCAN", "starting_structure": "a calculated one from the Alexandria database"}, "ground_state": {"method": "r²SCAN", "program": "our DFT code", "energy_above_hull_meV_per_atom": 69, "magnetic_order": "none"}, "notes_on_the_results": {"notes": ["Within 1.5 eV of the Fermi level the density of states, per eV and atom and averaged over about 0.1 eV, is highest (0.42) at −0.15 eV. Within 1.5 eV of the Fermi level it is lowest (0.27) at +0.30 eV."]}, "run_times": {"this_property": ["Our DFT code, r²SCAN single point with density of states (12 atoms, 252 k-points, 1,200-point k-mesh for the density of states): 50 s on 16 vCPUs (Intel Xeon)."]}}